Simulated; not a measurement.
{"stack_from_the_bottom_up": "MoSi2(110) | about 28 O atoms per nm² | MoSi2(110)", "subject": "The electrical resistance and the adhesion of a join that holds foreign atoms, such as an etch, a precursor or the air leaves, as at the floor of a via in a chip's wiring.", "series": ["Conductors on both sides of about 28 O atoms per nm² (what changes is the conductor)", "O between two crystals of MoSi2(110) (what changes is its amount)"], "method": {"structure": "Plane-wave PAW r²SCAN in our DFT code, at 0 K, with a smooth cutoff centred on 540 eV and no spin–orbit coupling. The slab has 149 atoms and 71 Å², with vacuum beyond it and a dipole correction. Its crystals share one plane lattice, at which each bulk was relaxed along the normal. Each lead's outer planes keep that bulk's spacing, and the upper ones move as one block. The rest was relaxed with 12 k-points in the plane and 0.2 eV of Gaussian smearing, without spin.", "search": "The learned potentials PET-MAD-XS and PET-MAD proposed forms, in 4,005 relaxations and short anneals. Those varied each crystal's translation and twin, the foreign atoms' places, those of a compound's unlike atoms, and the number of each lead's atoms at its face (by whole formula units), which come from or go to its bulk. The first, independent searches ended 0.25, 0.35, 0.64 and 0.89 J/m² over PET-MAD's lowest, and others went on from their forms, so a lower one may well exist. r²SCAN relaxed 13 forms, and the lowest that kept both leads' crystals whole is given, whose start PET-MAD had put 0.02 J/m² over its own. The faces, their orientation and the repeat were chosen, and the foreign atoms were kept at the join and from forming a gas's molecules, so their loss wasn't tried.", "resistance": "Landauer transmission at zero bias between two semi-infinite perfect crystals, from plane-wave PAW DFT in our DFT code, in r²SCAN, PBEsol and LAK (the meta-GGA of Lebeda, Aschebrock and Kümmel), all on one structure. The junction's potential comes from a slab of 269 atoms, with about 15 Å or more of each crystal, k-points that span 38 Å or more, a Gaussian smearing of 0.1 eV and no search for lower electronic states. Each crystal's potential comes from a bulk run of its own. The plane waves fade out smoothly around 540 eV in r²SCAN, 510 eV in PBEsol and 570 eV in LAK. The conductance per area, G, is averaged over the electrons' energies at 300 K, with the atoms at rest, and is summed over 1,829 inequivalent k-points in r²SCAN, which the program refined. With G₁ and G₂ the perfect crystals' ballistic conductances, the specific resistance is 1/G − (1/G₁ + 1/G₂)/2, a formula that takes the arriving electrons' directions to be randomised. 1 fΩ m² is 10⁻¹⁵ Ω m².", "adhesion": "The work of separation is the least that was found for a cut at the join, with the foreign atoms free to take any place on either face, so a fast crack may need more. The leads' atoms only relax after each such move, though that can rebuild a face. None comes from or goes to the bulk on parting, so the faces keep any vacancies of the join. The potentials relaxed 1,229 partings, and r²SCAN their best 6. Those came from two independent searches, whose works differed by 0.17 J/m² (17.9%). They tried other places for the foreign atoms only in cuts that ran among them or within about a plane of the nearest, though then from any depth, and only relaxed the other cuts. Each half keeps the stack's plane lattice, and was shaken and relaxed by r²SCAN, with no other search for reconstructions. The energies are single points with 28 k-points and 0.15 eV of smearing, extrapolated to none, each with a search for lower electronic states, which tries other magnetic orders in r²SCAN only. PBEsol and RPBE use r²SCAN's structures, scaled evenly to their own mean volume of the two leads."}, "checks_and_errors": {"resistance": "This method missed its lab check. On sharp joins of 27 pairs of elemental metals, the main method differed from the resistances measured in cold, mostly sputtered multilayers by a factor of 1.8 on average, with 16 too high, and several off by over threefold. A magnet counted by a quarter of the sum of its two spins' resistances. Without the 4 pairs that mix most in those samples the mean factor was 1.6. Where two pairs' measurements differ by over 75%, it ordered them rightly 83% of the time. Through a layer of h-BN it was many orders of magnitude under the one measurement, whose transferred sheet may not have been in clean contact. We found no usable measurement for a conducting liner, a residue or a compound's join. As a second code, SIESTA with TBtrans repeated 88 of our smaller junctions in PBEsol, on the same structures and by the same formula. Of those, 53 had a liner or residue, and 81 were drawn at random. It gave no result on 2 more. It hadn't finished 2 more. Our DFT code's whole resistance differed from SIESTA's by a median 1.9%, and by at most 17%.", "adhesion": "Works of adhesion missed our lab check, on 12 similar pairs, nearly all with Cu. Clean cells at 0 K differed from the measurements, most of which were made hot, by 99% of their size on average (10 too high).", "our_tests_of_these_stacks": "In 12 stacks, longer leads with refined k-points moved the resistance by under 4%, but by 9% through graphene. In eight, denser k-points moved the work by under 1%. The structure is far less sure. Nearly tied forms have differed twofold in resistance. In ten such joins a repeat of 1.6 to 2 times the area, with nearly the same amount, changed the resistance by a median 11% and by up to 33%. It changed the work by a median 11% and by up to 43%, except that the weakest join's doubled. Those changes include any misses of the searches. In 12 drawn at random, a search of twice the effort from another seed ended over 0.01 J/m² lower twice and higher twice, by up to 0.09 J/m² (about 4% of a typical work). ", "limits": "A join with foreign atoms is in the lowest form that was found with the conductors' faces free to rearrange, and not as a process would leave it. Leads of one conductor are aligned or twinned, so their clean join has no ordinary grain boundary and little or no resistance, whereas two conductors' has its own. The repeat is too small for wide islands. Semilocal functionals can make an oxide or a halide conduct too well."}, "layers_in_r²SCAN": {"lower MoSi2": {"crystal": "C11b", "surface_cells": 4, "principal_strains_in_the_plane_percent": [0.0, 0.0], "strain_along_the_normal_percent": 0.0}, "O": {"atoms": {"O": 20}, "atoms_per_nm2": 28.2, "range_of_their_heights_A": 5.74}, "upper MoSi2": {"crystal": "C11b", "surface_cells": 4, "principal_strains_in_the_plane_percent": [0.0, 0.0], "strain_along_the_normal_percent": 0.0, "least_angle_between_its_closest_rows_and_those_of_the_crystal_below_deg": 0}, "the_conductor's_atoms_at_the_join_beyond_two_perfect_faces": 9}, "resistance": {"by_method": {"r²SCAN": {"specific_resistance_fOhm_m2": 11300, "conductance_per_fOhm_m2": 8.863e-05, "perfect_crystal's_ballistic_conductance_per_fOhm_m2": 0.113, "percent_of_channels_reflected": 99.9, "program's_estimate_of_the_k_sum's_error_in_the_conductance_percent": 1.0}, "PBEsol": {"specific_resistance_fOhm_m2": 6320, "conductance_per_fOhm_m2": 0.0001581, "perfect_crystal's_ballistic_conductance_per_fOhm_m2": 0.121, "percent_of_channels_reflected": 99.9, "program's_estimate_of_the_k_sum's_error_in_the_conductance_percent": 1.0}, "LAK": {"specific_resistance_fOhm_m2": 9690, "conductance_per_fOhm_m2": 0.0001031, "perfect_crystal's_ballistic_conductance_per_fOhm_m2": 0.104, "percent_of_channels_reflected": 99.9, "program's_estimate_of_the_k_sum's_error_in_the_conductance_percent": 1.0}}, "range_across_methods_as_percent_of_their_mean": 54.5, "what_it_adds_to_a_via_of_10_by_10_nm_in_r²SCAN_ohm": 113000}, "adhesion": {"the weakest cut": {"work_of_separation_J_m2": {"r²SCAN": 0.96, "PBEsol": 0.99, "RPBE": 0.73}, "O_atoms_on_each_half": {"lower": 20, "upper": 0}, "outer_layers_of_each_relaxed_half_ending_at_its_face": {"lower": "18 O + 10 Si (over 4.4 Å) / 1 O", "upper": "8 Si + 4 Mo / 6 Mo + 6 Si"}, "work_functions_of_the_parted_faces_in_r²SCAN_eV": {"lower half": 5.04, "upper half": 4.63}}}, "other_low_forms": [{"r²SCAN_energy_over_the_given_form_J_m2": 0.022, "r²SCAN_specific_resistance_fOhm_m2": 5460, "spin": "Unlike the given form's, its transmission has moments of up to 0.4 μB.", "doubts": ["Some of these results are doubtful; see the notes after them."], "notes_on_the_results": {"doubts": ["In r²SCAN: a crystal has few channels. ", "In r²SCAN: under 1% of the channels pass, so this is tunnelling, for which the method gives only trends and orders of magnitude."]}}, {"r²SCAN_energy_over_the_given_form_J_m2": 0.069, "r²SCAN_specific_resistance_fOhm_m2": 4360, "spin": "Unlike the given form's, its transmission has moments of up to 0.9 μB.", "doubts": ["Some of these results are doubtful; see the notes after them."], "notes_on_the_results": {"doubts": ["In r²SCAN: a crystal has few channels. ", "In r²SCAN: under 1% of the channels pass, so this is tunnelling, for which the method gives only trends and orders of magnitude."]}}], "with_copper_for_comparison": {"Cu(111) | about 28 O atoms per nm² | Cu(111)": {"specific_resistance_fOhm_m2": {"r²SCAN": 71.8, "PBEsol": 53.6, "LAK": 84.1}, "work_of_separation_J_m2": {"r²SCAN": 1.22, "PBEsol": 1.03, "RPBE": 0.43}, "notes": ["On parting, 21 Cu of the leads moved by over 1 Å (up to 3.6), and the work includes whatever that rebuilding gains."]}}, "bonds_and_charges_in_r²SCAN": {"O": {"its_atoms": {"O": {"atoms": 20, "mean_bader_charge_e": -1.65}}, "their_neighbours": {"O-O": {"shortest_A": 2.49}, "O-Si": {"shortest_A": 1.58, "within_2.12_A": {"for_each_atom": 1.9, "mean_A": 1.63}}, "O-Mo": {"shortest_A": 1.85, "within_2.53_A": {"for_each_atom": 0.2, "mean_A": 2.13}}}, "the_leads'_atoms_within_its_range_of_heights": {"Si": {"atoms": 10, "mean_bader_charge_e": 3.02}}, "the_leads'_atoms_that_it_touches_beyond_that_range": {"Si": {"atoms": 1, "mean_bader_charge_e": 0.68}, "Mo": {"atoms": 5, "mean_bader_charge_e": 0.59}}}, "the leads' deeper relaxed planes": {"lower MoSi2": {"Si": {"atoms": 16, "mean_bader_charge_e": -0.08}, "Mo": {"atoms": 8, "mean_bader_charge_e": 0.16}}, "upper MoSi2": {"Mo": {"atoms": 8, "mean_bader_charge_e": 0.16}, "Si": {"atoms": 16, "mean_bader_charge_e": -0.08}}}, "net_bader_charge_e_per_nm2": {"O": -46.7}}, "notes": ["From the bottom up, the repeat's layers of atoms around the O are 8 Si + 4 Mo / 6 Si + 4 Mo / 1 Mo / 1 O / 8 O + 3 Si (over 1.7 Å) / 11 O + 7 Si (over 2.5 Å) / 2 Mo / 6 Si + 4 Mo, with 2.2, 0.6, 0.7, 1.9, 2.6, 3.1 and 0.6 Å between their mean heights. One plane there is crossed by no bond of under 2.68 Å between the leads' atoms.", "On parting, 3 Si of the leads moved by over 1 Å (up to 1.5), and the work includes whatever that rebuilding gains.", "In r²SCAN, PBEsol and LAK: a crystal has few channels. ", "In r²SCAN, PBEsol and LAK: under 1% of the channels pass, so this is tunnelling, for which the method gives only trends and orders of magnitude."], "structure": {"about": "The relaxed slab. Its first 24 atoms and its next 24 are perfect crystal, which the lower and the upper lead continue.", "cell_A": [[9.0348, 0.0, 0.0], [4.4962, 7.8366, 0.0], [0.0, 0.0, 42.0]], "atoms_A": [["Si", 2.268, 1.314, 8.764], ["Si", 9.034, 5.232, 8.764], ["Si", 6.786, 1.314, 8.764], ["Si", 4.517, 5.232, 8.764], ["Si", 9.014, 2.604, 8.764], ["Si", 6.745, 6.523, 8.764], ["Si", 4.497, 2.604, 8.764], ["Si", 11.262, 6.523, 8.764], ["Mo", 0.0, 0.0, 8.764], ["Mo", 6.765, 3.918, 8.764], ["Mo", 4.517, 0.0, 8.764], ["Mo", 2.248, 3.918, 8.764], ["Si", 10.169, 3.273, 6.5], ["Si", 7.899, 7.191, 6.5], ["Si", 5.651, 3.273, 6.5], ["Si", 12.417, 7.191, 6.5], ["Si", 7.88, 4.564, 6.5], ["Si", 1.114, 0.645, 6.5], ["Si", 3.362, 4.564, 6.5], ["Si", 5.632, 0.645, 6.5], ["Mo", 7.9, 1.959, 6.5], ["Mo", 5.631, 5.877, 6.5], ["Mo", 3.383, 1.959, 6.5], ["Mo", 10.148, 5.877, 6.5], ["Mo", 5.401, 2.256, 31.657], ["Mo", 12.167, 6.175, 31.657], ["Mo", 9.919, 2.256, 31.657], ["Mo", 7.649, 6.175, 31.657], ["Si", 9.918, 7.489, 31.657], ["Si", 3.152, 3.57, 31.657], ["Si", 5.4, 7.489, 31.657], ["Si", 7.67, 3.57, 31.657], ["Si", 3.133, 0.943, 31.657], ["Si", 9.898, 4.861, 31.657], ["Si", 7.65, 0.943, 31.657], ["Si", 5.381, 4.861, 31.657], ["Mo", 4.266, 4.216, 33.921], ["Mo", 6.536, 0.297, 33.921], ["Mo", 8.784, 4.216, 33.921], ["Mo", 2.018, 0.297, 33.921], ["Si", 4.287, 1.611, 33.921], ["Si", 11.052, 5.529, 33.921], ["Si", 8.804, 1.611, 33.921], ["Si", 6.535, 5.529, 33.921], ["Si", 1.998, 2.902, 33.921], ["Si", 8.763, 6.82, 33.921], ["Si", 6.515, 2.902, 33.921], ["Si", 4.246, 6.82, 33.921], ["Si", 7.831, 4.619, 15.523], ["Si", 9.983, 3.531, 15.462], ["Si", 10.201, 5.656, 18.086], ["Si", 12.456, 7.213, 15.484], ["Si", 7.897, 7.183, 15.525], ["Si", 4.471, 1.885, 18.678], ["Si", 5.634, 3.285, 15.461], ["Si", 1.6, 2.605, 18.185], ["Mo", 7.844, 1.992, 15.493], ["Mo", 5.642, 5.839, 15.465], ["Mo", 3.442, 1.944, 15.502], ["Mo", 10.177, 5.944, 15.477], ["Si", 9.01, 5.234, 13.276], ["Si", 2.273, 1.291, 13.338], ["Si", 4.514, 5.236, 13.301], ["Si", 6.742, 1.291, 13.361], ["Si", 6.725, 6.553, 13.336], ["Si", 9.012, 2.556, 13.315], ["Si", 11.274, 6.56, 13.285], ["Si", 4.502, 2.592, 13.289], ["Mo", 6.763, 3.919, 13.242], ["Mo", 9.021, -0.001, 13.227], ["Mo", 11.267, 3.915, 13.297], ["Mo", 4.522, -0.004, 13.26], ["Si", 7.894, 7.187, 11.052], ["Si", 10.161, 3.267, 11.046], ["Si", 12.417, 7.197, 11.048], ["Si", 5.643, 3.266, 11.024], ["Si", 1.121, 0.649, 11.024], ["Si", 7.882, 4.566, 11.023], ["Si", 5.637, 0.646, 11.035], ["Si", 3.365, 4.568, 11.027], ["Mo", 5.632, 5.873, 11.008], ["Mo", 7.894, 1.963, 11.012], ["Mo", 10.148, 5.869, 11.004], ["Mo", 3.374, 1.962, 11.014], ["Mo", 4.201, 4.224, 24.934], ["Mo", 6.541, 0.356, 24.976], ["Mo", 8.794, 4.201, 24.878], ["Mo", 1.982, 0.325, 24.996], ["Si", 3.407, 0.379, 21.236], ["Si", 11.033, 5.564, 24.911], ["Si", 9.582, 3.602, 22.45], ["Si", 6.52, 5.543, 24.865], ["Si", 2.011, 2.876, 24.972], ["Si", 8.724, 6.811, 24.88], ["Si", 6.47, 2.94, 24.82], ["Si", 4.218, 6.844, 24.778], ["Mo", 12.169, 6.174, 27.162], ["Mo", 5.402, 2.271, 27.164], ["Mo", 7.657, 6.172, 27.162], ["Mo", 9.897, 2.253, 27.156], ["Si", 3.155, 3.563, 27.125], ["Si", 9.912, 7.515, 27.146], ["Si", 7.655, 3.553, 27.095], ["Si", 5.376, 7.501, 27.139], ["Si", 9.896, 4.864, 27.116], ["Si", 3.182, 0.965, 27.07], ["Si", 5.392, 4.875, 27.118], ["Si", 7.689, 0.963, 27.063], ["Mo", 6.537, 0.299, 29.415], ["Mo", 4.265, 4.217, 29.42], ["Mo", 2.02, 0.297, 29.408], ["Mo", 8.785, 4.217, 29.417], ["Si", 11.045, 5.528, 29.386], ["Si", 4.282, 1.611, 29.381], ["Si", 6.528, 5.524, 29.392], ["Si", 8.796, 1.61, 29.384], ["Si", 8.768, 6.826, 29.39], ["Si", 1.999, 2.901, 29.379], ["Si", 4.247, 6.825, 29.39], ["Si", 6.52, 2.904, 29.37], ["Si", 12.242, 6.511, 20.225], ["O", 10.801, 4.144, 18.51], ["O", 9.076, 4.264, 21.05], ["O", 2.159, 3.455, 22.161], ["Si", 9.532, 1.073, 20.789], ["O", 8.488, 6.736, 21.155], ["O", 6.72, 4.963, 20.278], ["O", 4.394, 5.705, 19.456], ["O", 12.018, 5.847, 21.688], ["O", 4.624, 3.881, 21.394], ["Mo", 5.661, 0.658, 16.065], ["O", 8.243, 0.197, 20.463], ["O", 5.21, 3.284, 18.908], ["O", 9.098, 1.981, 22.102], ["O", 9.937, 1.831, 19.4], ["O", 5.474, 0.899, 17.927], ["Mo", 8.782, 1.578, 24.272], ["O", 1.792, 0.242, 21.275], ["O", 4.053, 1.167, 22.467], ["O", 8.676, 5.599, 18.739], ["O", 9.877, 2.345, 16.723], ["O", 10.994, 6.564, 19.221], ["Si", 8.253, 5.395, 20.286], ["Si", 3.472, 4.424, 22.445], ["O", 3.107, 2.068, 17.744], ["Si", 3.358, 4.61, 15.521], ["Si", 5.239, 4.455, 20.03], ["Mo", 4.254, 1.573, 24.262], ["O", 3.843, 1.254, 19.979]]}, "run_times": ["r²SCAN relaxation of a bulk crystal, in our DFT code (3 atoms): 22 s on 16 vCPUs (AMD EPYC).", "r²SCAN relaxation of the bulk crystals on their common plane lattice, in our DFT code (3 atoms): 32 s on 16 vCPUs (AMD EPYC).", "search for the stack's forms with the learned potentials PET-MAD-XS and PET-MAD, 13 runs (140 to 152 atoms): 1,818 to 8,953 s each on 16 vCPUs (AMD EPYC, Intel Xeon).", "r²SCAN relaxation of the stack, in our DFT code, 13 runs (146 to 152 atoms): 36 to 63 s each on one H200.", "r²SCAN single point of a strained bulk crystal, in our DFT code (3 atoms): 44 s on 16 vCPUs (AMD EPYC).", "r²SCAN relaxation of the stack, in our DFT code (149 atoms): 43 s on one H100.", "r²SCAN single point, in our DFT code, 6 runs (60 to 149 atoms): 36 to 93 s each on one H200.", "search for the weakest cut with the learned potentials PET-MAD-XS and PET-MAD, 2 runs (149 atoms): 1,254 to 1,491 s each on 16 vCPUs (AMD EPYC).", "r²SCAN relaxation of one of the parted halves, in our DFT code, 12 runs (60 to 89 atoms): 11 to 19 s each on one H200.", "PBEsol relaxation of a bulk crystal, in our DFT code (3 atoms): 27 s on 16 vCPUs (AMD EPYC).", "PBEsol single point, in our DFT code, 3 runs (60 to 149 atoms): 19 to 31 s each on one H200.", "RPBE relaxation of a bulk crystal, in our DFT code (3 atoms): 27 s on 16 vCPUs (AMD EPYC).", "RPBE single point, in our DFT code, 3 runs (60 to 149 atoms): 22 to 39 s each on one H200.", "r²SCAN transmission in our DFT code, 6 runs (269 atoms): 116 to 1,625 s each on one H200.", "PBEsol transmission in our DFT code, 2 runs (269 atoms): 122 to 949 s each on one H200.", "LAK transmission in our DFT code, 2 runs (269 atoms): 127 to 885 s each on one H200."]}